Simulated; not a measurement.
{"formula": "Zr3Bi", "space_group": "P2_1/m", "property": "optical response and colour of a metal", "method": {"name": "r²SCAN", "program": "dft", "known_error": "In our tests on 21 metals, its reflectance near 633 nm missed the measured one by 4 percentage points in the median, but by 19 to 28 in copper, TiN and AuAl₂, and in an earlier test by 38 in VN."}, "notes": ["The spectrum is that of independent particles, without local fields or spin–orbit coupling. The free electrons' damping isn't calculated, but taken as 0.1 eV. The transitions between bands are smeared by 0.1 eV, and their lifetimes, which would smooth peaks and dips, are left out.", "A reflectance is a flat surface's at normal incidence, and the colour is that of its mirror reflection in daylight. They and ε are means over polarisations. The film is free-standing and has that mean ε, and the sunlight is AM1.5G. The sphere is far smaller than the wavelength, and a value for a range is a mean over photon energy. The dip is the lowest clear local minimum from 390 to 750 nm, and its place is only rough.", "The lowest plasmon is taken as the first energy at which ε₁ rises through zero with an ε₂ under 2, or under 5 if that zero is sharp. The strongest peak of energy loss can lie far higher. Over 8 eV ε₁ often grazes zero, so the plasmon can be many eV wide, and another zero could have counted. Its energy hasn't been tested against measurement."], "caution": "The crystal's structure or ground state is in some doubt; see the notes after the results.", "values": {"unscreened_plasma_energy_of_free_electrons_eV": 2.7, "least_unscreened_plasma_energy_over_polarisations_eV": 2.03, "polarisation_of_plasmon_and_onset": "in the direction in which the crystal conducts best", "lowest_plasmon_eV": 16.67, "interband_onset_eV": null, "reflectance_percent": {"450 nm": 50, "550 nm": 49, "633 nm": 50, "650 nm": 50}, "permittivity_at_633_nm": {"ε1": 4.0, "ε2": 19}, "dip_in_reflectance": {"wavelength_nm": 400, "reflectance_percent": 47}, "interband_ε2": {"0.5 eV": 65, "0.75 eV": 49, "1 eV": 34, "1.25 eV": 28, "1.5 eV": 23, "2 eV": 19, "3 eV": 15, "5 eV": 11}, "colour_CIELAB": {"L*": 76, "a*": 0, "b*": 0, "C*": 0}, "sunlight_absorbed_by_an_opaque_piece_percent": 45, "daylight_through_a_10_nm_film_percent": 24, "width_of_hyperbolic_range_eV": 0.0, "absorption_of_a_small_sphere_in_water_um2_per_um3": {"400 to 700 nm": 13, "700 to 1350 nm": 5.4}, "mean_interband_ε2_from_800_to_2500_nm": 38}, "structure": {"cell": {"a": 6.698, "b": 3.944, "c": 7.765, "beta": 109.84}, "sites": [["Zr", "2e", 0.0621, 0.25, 0.3762], ["Zr", "2e", 0.2995, 0.25, 0.8907], ["Zr", "2e", 0.5967, 0.25, 0.384], ["Bi", "2e", 0.7511, 0.25, 0.8295]], "relaxed_in": "r²SCAN", "starting_structure": "a calculated one from the Alexandria database"}, "ground_state": {"method": "r²SCAN", "program": "dft", "energy_above_hull_meV_per_atom": 55, "magnetic_order": "none"}, "notes_on_the_results": {"notes": ["The free electrons' plasma energy is 2.70 eV (3.0 at 6° from a, 3.0 along b and 2.0 nearly perpendicular to the ab plane). The plasmon is given for light polarised in the direction in which the crystal conducts best. That polarisation's ε₁ first rises through zero at 0.94 eV, but with an ε₂ of 33 that is too damped to count as a plasmon. The lowest zero that is sharp, or has little loss, is the plasmon at 16.67 eV.", "For light polarised in the direction in which the crystal conducts best, the ε₂ of the transitions between bands is already over 1 at 0.3 eV, the lowest energy that is looked at, so no onset is given. A clear window, in which it stays under 1 just above the plasmon, is looked for only where the plasmon lies under 5 eV.", "At 633 nm, depending on the polarisation, the reflectance runs from 48 to 52%, a contrast of 4 points.", "The absorption of a small sphere of it in water has no strong, clear peak between 0.5 and 5 eV, but rises to 51 μm² per μm³ by 5 eV. The sphere's plasmon needs ε₁ near −3.5 and a small ε₂.", "From 0.3 eV, the lowest energy that is looked at, to 1.52 eV, ε₁ is negative for one polarisation and positive for another, and that is the widest of several such stretches. But to count as hyperbolic it has to be larger in size than ε₂ in both, and no such range is 0.05 eV wide. Within that stretch it comes nearest at 0.48 eV, where ε is −17 + 74i nearly perpendicular to the bc plane and 17 + 69i at 6° from c.", "The remaining notes are on the crystal's structure and ground state.", "The crystal lies 55 meV per atom above another structure of this formula, one from the Materials Project in space group I-4."]}, "run_times": {"this_property": ["r²SCAN single point with independent-particle optics (8 atoms, 324 k-points, 136 bands, k·p interpolation between the k-points): 3.4 min on 4 vCPUs (Intel Xeon)."]}}